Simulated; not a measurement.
{"formula": "AcSeCl", "space_group": "Pnma", "property": "spin–orbit splittings at the band edges", "method": {"name": "r²SCAN with spin–orbit coupling", "program": "dft", "known_error": "In our tests on 11 semiconductors with no atom heavier than tellurium, r²SCAN's split-off energies were typically 5% under the measured ones (in Carrier and Wei, arXiv:cond-mat/0403409), while its gaps are usually too narrow, and its spin splittings have had only one test against measurement (Sakano et al., arXiv:1205.3005)."}, "notes": ["The bands, and so the gap, were made self-consistent with spin–orbit coupling, with no atom moved.", "The crystal has an inversion, which with time reversal keeps every level twofold, so no band's spins are split.", "The remaining notes are on the crystal's structure and ground state.", "The gap in r²SCAN+rVV10 is typically 20 to 30% too narrow, by our tests.", "With spin–orbit coupling a gap in r²SCAN+rVV10 is usually too narrow, so it needn't be nearer the real one than the gap without."], "caution": "Some of these results are doubtful; see the notes after them.", "structure": {"cell": {"a": 7.815, "b": 4.492, "c": 9.34}, "sites": [["Ac", "4c", 0.2402, 0.25, 0.1303], ["Se", "4c", 0.0435, 0.25, 0.8261], ["Cl", "4c", 0.1325, 0.25, 0.4403]], "relaxed_in": "r²SCAN+rVV10", "starting_structure": "a guess, made by putting other elements into another crystal's structure, and relaxing or resizing it with learned potentials"}, "values": {"r²SCAN_gap_without_the_coupling_eV": 2.1, "r²SCAN_gap_with_the_coupling_eV": 2.0, "valence_top_at": "Γ", "conduction_bottom_at": "Γ", "valence_spin_splitting_meV": 0, "valence_spin_splitting_coefficient_α_eV_Å": 0, "conduction_spin_splitting_meV": 0, "conduction_spin_splitting_coefficient_α_eV_Å": 0}, "ground_state": {"method": "r²SCAN+rVV10", "program": "dft", "energy_above_hull_meV_per_atom": 0, "magnetic_order": "none"}, "notes_on_the_results": {"notes": ["Without the coupling, the valence edge at Γ has three levels within 313 meV. With it, the second pair of levels there lies 155 meV lower than the first, and the third 639 meV lower. The closest fit to one threefold level has a split-off energy of 516 meV. That doesn't count as a value, since levels so far apart may be unrelated, and fit by chance.", "Without the coupling, the conduction edge isn't a threefold level that lies clear of the other bands, so it gets no split-off energy."]}, "run_times": {"this_property": ["r²SCAN single point, 2 runs (12 atoms): 22 s (45 k-points) and 44 s (112 k-points) on 4 vCPUs (Intel Xeon).", "r²SCAN single point with band energies (12 atoms, 45 k-points, bands at 67 k-points): 8 s on 16 vCPUs (AMD EPYC).", "r²SCAN single point with band energies (12 atoms, 45 k-points, bands at 4 k-points): 23 s on 4 vCPUs (Intel Xeon).", "r²SCAN+SOC single point with band energies (12 atoms, 45 k-points, with a search for the band edges over many further k-points): 3.7 min on 16 vCPUs (AMD EPYC).", "Together these used 67 vCPU-minutes."]}}